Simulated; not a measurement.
{"formula": "Ni5IrZn4", "space_group": "P4/mmm", "property": "magnetic ground state among collinear orders", "method": {"name": "r²SCAN", "program": "dft", "known_error": "On metals of V to Ni other than oxides and halides in our tests, it told rightly whether a magnet has a net moment or is an antiferromagnet in 82 of 96, made strong magnets' net moments 14% too large on average, and gave moments to 13 of 22 that have no magnetic order. Its competing phases and elements may have used any of our builds. Put on one zero, their energies agreed within 0.13 meV per atom in nine of ten, but about one magnetic run in fifty ended in another state."}, "notes": ["The moments are spins alone, and a site's is that within a sphere whose radius is about 0.4 of its atom's shortest bond.", "A label such as Ni2 counts that element's sites, in the structure's order.", "The values with spin–orbit coupling rest on a further run, with no atom moved and the spins started along c. All the others leave it out.", "Moments that are too large can reverse the polarisation's sign, as they do in iron.", "In our tests r²SCAN made most magnetic metals' net moments too large, a few by over half. A weak moment can be several times too large, and even a large one may not be real.", "The magnetic orders were compared without spin–orbit coupling, which is strong on Ir, and can change which is lowest."], "caution": "Some of these results are doubtful; see the notes after them.", "structure": {"cell": {"a": 2.664, "c": 16.615}, "sites": [["Ni", "1a", 0, 0, 0], ["Ni", "2g", 0, 0, 0.1953], ["Ni", "2g", 0, 0, 0.3943], ["Ir", "1d", 0.5, 0.5, 0.5], ["Zn", "2h", 0.5, 0.5, 0.0976], ["Zn", "2h", 0.5, 0.5, 0.293]], "relaxed_in": "r²SCAN", "starting_structure": "a calculated one from the Alexandria database"}, "values": {"magnetic_order": "ferromagnetic", "kind_of_order_is_decided_in_this_method": false, "net_moment_μB_per_formula_unit": 1.66, "magnetisation_T": 0.16, "site_moments_μB": {"Ni2": -0.04, "Ni3": 0.57, "Ir": 0.7}, "spin_polarisation_at_fermi_level_percent": -10, "with_spin_orbit": {"sizes_of_spin_moments_μB": {"Ni": {"from": 0.0, "to": 0.47}, "Ir": 0.56}, "net_spin_moment_μB_per_formula_unit": 1.35}, "without_it_on_the_same_k_points": {"sizes_of_spin_moments_μB": {"Ni": {"from": 0.0, "to": 0.6}, "Ir": 0.72}, "net_spin_moment_μB_per_formula_unit": 1.72}, "list_of_orders": [{"order": "parallel spins", "energy_meV_per_magnetic_atom": 0}, {"order": "spins opposed in all of the Ni3–Ni3 pairs at 13.10 Å", "energy_meV_per_magnetic_atom": 3.6}, {"order": "no moments", "energy_meV_per_magnetic_atom": 6.3}]}, "ground_state": {"method": "r²SCAN", "program": "dft", "energy_above_hull_meV_per_atom": 24}, "notes_on_the_results": {"notes": ["By their coarse meshes of k-points, the list's energies can be several meV off.", "The polarisation is averaged over about 0.1 eV, and is negative since it favours the minority spin.", "The magnetic order is undecided, since the lowest states are too close to rank with confidence. One of them has opposed spins and no net moment, and the values are for another. DFT often gives a metal weak moments that the real one lacks, so this one's may not be real.", "This is the lowest state found from 15 collinear starts. The list's distances and energies, per magnetic atom, are from rougher runs with fewer k-points, on the structure relaxed from parallel spins. With the full k-points, and relaxed only where that promised a gain, the best other state lies 0.6 meV per magnetic atom higher. The atoms that count as magnetic here are 2/5 of the Ni and all of the Ir."]}}